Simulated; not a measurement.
{"formula": "Hg2Co3O8", "space_group": "P-1", "property": "a calculation that gave no result", "of": {"calculation": "magnetocrystalline anisotropy", "settings": {"functional": "r2SCAN", "self-consistent": false}}, "method": {"name": "magnetocrystalline anisotropy, for the crystal as relaxed in r²SCAN+U (U = 2.3 eV on Co)", "program": "dft"}, "notes": ["The remaining notes are on the crystal's structure and ground state.", "In our tests on oxides, the gap in r²SCAN with a U missed measured ones by 0.5 eV on average, and was about as often too wide as too narrow.", "r²SCAN+U can choose the wrong magnetic order, or give one to a crystal that really has none.", "With a U, an order of the d orbitals can distort a crystal far more than it really does."], "caution": "The crystal's structure or ground state is in some doubt; see the notes after the results.", "structure": {"cell": {"a": 4.898, "b": 5.714, "c": 6.139, "alpha": 63.61, "beta": 73, "gamma": 89.7}, "sites": [["Hg", "2i", 0.1762, 0.7139, 0.5558], ["Co", "1a", 0, 0, 0], ["Co", "2i", 0.4923, 0.2556, 0.9993], ["O", "2i", 0.1136, 0.687, 0.1923], ["O", "2i", 0.1158, 0.1315, 0.1916], ["O", "2i", 0.4046, 0.0865, 0.811], ["O", "2i", 0.4626, 0.589, 0.798]], "relaxed_in": "r²SCAN+U (U = 2.3 eV on Co)", "starting_structure": "a guess, made by putting other elements into a structure that a learned potential had relaxed, and scaling its cell"}, "ground_state": {"method": "r²SCAN+U", "program": "dft", "energy_above_hull_meV_per_atom": 102, "magnetic_order": "ferrimagnetic", "kind_of_order_is_decided_in_this_method": false}, "notes_on_the_results": {"notes": ["The anisotropy is not settled, since the spins' response to spin–orbit coupling comes out unstable. An unstable response may be the method's fault, or the calculated collinear order may be no minimum.", "The remaining notes are on the crystal's structure and ground state.", "The crystal's relaxation began in space group C2/m with 13 atoms in the primitive cell, and didn't keep that symmetry.", "The magnetic order is undecided, since the lowest states are too close to rank with confidence.", "The gap depends on the order: in r²SCAN+U and on the same k-points, another state, with opposed spins and no net moment, has a gap that is 0.06 eV narrower."]}, "run_times": {"this_calculation": ["r²SCAN single point with force-theorem magnetic anisotropy, stopped by an error, 3 runs (13 atoms, 120 k-points, spin-polarised): 1.8 to 3.6 min each on 16 vCPUs (Intel Xeon), summing to 7.6 min."]}}